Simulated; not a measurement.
{"formula": "Ta2C", "space_group": "P-3m1", "property": "dilute substitutional solute", "of": {"solute": "Ga"}, "method": {"name": "r²SCAN supercell, relaxed in a fixed cell and corrected for its strain", "program": "dft", "known_error": "In pure non-magnetic metals, plain r²SCAN missed 22 measured heats of solution by 0.13 eV on average and up to 0.5, 32 changes of volume by 0.6 Å³ and up to 3.8, with transition metals' the worst, and 18 bindings with a vacancy by 0.07 eV and up to 0.2, and all three heats at saturation were 0.3 to 0.7 eV too high; no compound was checked."}, "notes": ["One atom of Ga took the place of one of Ta or C in a supercell of 54 atoms that repeats every 9.3 Å, and the atoms were relaxed in the fixed cell. Each of two unlike sites was calculated.", "No site between the atoms was calculated. Each relaxation kept its starting symmetry, so a lower form with less would have been missed. Zero-point motion and the entropy of vibrations are left out.", "The values leave out spin–orbit coupling."], "caution": "The crystal's structure or ground state is in some doubt; see the notes after the results.", "structure": {"cell": {"a": 3.11, "c": 4.943}, "sites": [["Ta", "2d", "1/3", "2/3", 0.2534], ["C", "1a", 0, 0, 0]], "relaxed_in": "r²SCAN", "starting_structure": "a measured one from the Crystallography Open Database"}, "values": {"replaces": "Ta", "heat_of_solution_from_its_element_eV": 2.17, "chemical_potential_of_the_replaced_atom_for_that_heat_from_its_element_eV": -0.64, "heat_of_solution_at_saturation_eV": 2.46, "change_of_volume_Å3_per_solute_atom": -0.7, "strongest_binding_with_a_neighbouring_vacancy_that_is_not_rare_at_that_chemical_potential_eV": 1.41, "that_vacancy_is_of": "C"}, "ground_state": {"method": "r²SCAN", "program": "dft", "energy_above_hull_meV_per_atom": 0, "magnetic_order": "none"}, "notes_on_the_results": {"notes": ["Its heat of solution on Ta is 2.17 eV, counted from α-Ga (space group Cmce). That is for the growth of the host that favours the solute most, with a chemical potential, counted from the element at 0 K, of −0.64 eV for Ta, in equilibrium with solid Ta₄C₃ from our own calculations. It would be 3.52 eV on C, in the growth that favours each. So those differences aren't site preferences. In a growth in which the host is poorest in Ta, the Ga prefers the site of Ta to that of C by 2.62 eV. In a growth in which the host is poorest in C, the Ga prefers the site of Ta to that of C by 0.71 eV. At saturation the heat on Ta is 2.46 eV, with chemical potentials, counted from the elements at 0 K, of −0.29 eV for Ga and −0.64 eV for Ta, in equilibrium with solid Ta₃GaC₂ (structure by analogy). That heat depends on how stable solid Ta₃GaC₂ really is, for which only a predicted structure was used. The higher that is, the less dissolves.", "Relaxing moves the nearest atoms: 3 C by 0.05 Å outwards on average. By the cell's stress and the host's bulk modulus, each atom of Ga would shrink the crystal by 0.7 Å³, or 5% of a mean atom's volume. No moment was put on the solute.", "Its binding energy with a vacancy of C at 2.19 Å is 1.41 eV, so they attract. There the Ga, which is on Ta, moves 0.07 Å away from the empty site. With other neighbours it is 0.78 eV for Ta at 3.03 Å, −0.07 eV for Ta at 3.11 Å and −0.43 eV for Ta at 3.08 Å. Each is counted from the solute and the vacancy in cells of their own, with every cell corrected for its strain. A lone vacancy takes 2.69 eV on C and 4.81 eV on Ta, in the growth for which the heat of solution is given. A kind that takes over 0.3 eV more than the cheapest is rare, and its binding doesn't count.", "The remaining notes are on the crystal's structure and ground state.", "Learned potentials relaxed some other structures of this formula and put them higher, and DFT didn't calculate them, so one may still be lower."]}, "run_times": {"this_property": ["Choice of a supercell: 4 s on 16 vCPUs (Intel Xeon).", "r²SCAN single point, 3 runs (3 atoms, 4,374 k-points): 35 to 93 s each on 4 vCPUs, summing to 2.8 min.", "r²SCAN single point, 16 runs: from 26 s (53 atoms, 3×3×3 k-mesh, spin-polarised) to 4.4 min (53 atoms, 243 k-points) on 16 vCPUs (AMD EPYC), summing to 28 min.", "r²SCAN relaxation in a fixed cell, 16 runs (3×3×3 k-mesh): from 18 s (54 atoms, 4 steps) to 2.1 min (53 atoms, 7 steps) on 16 vCPUs (AMD EPYC), summing to 13 min.", "Together these used 11 vCPU-hours.", "Its runs, timed or not, include those on the perfect crystal, but not any shared ones behind its elements' energies and its competing phases."]}}